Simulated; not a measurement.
{"material": "amorphous Si₅₁B₃₂Ge₁₇ oxide", "nominal_atomic_percent": {"B": 11.27, "Ge": 5.99, "O": 64.79, "Si": 17.96}, "how_its_cells_were_made": "The learned potential PET-MAD-S 1.6 cooled 6 melts of about 100 atoms (starting temperature 4100 to 4500 K) at 110 to 120 K/ps, with its pressure corrected to DFT's, to 45% of their starting temperature, and then to 300 K in a few ps. VASP, in r²SCAN+rVV10 without spin, then relaxed each glass's atoms and volume at 0 K. Springs kept the hot anions from pairing. So fast a quench leaves more disorder than a real glass has, and the composition may really crystallise or unmix.", "cell": "Number 2 of 6. One cell's values scatter about the glass's.", "atoms_in_the_cell": {"B": 10, "Ge": 6, "O": 63, "Si": 18}, "structure": {"method": "A learned potential's quench, last relaxed in r²SCAN+rVV10 by our DFT code.", "cubic_cell_side_angstrom": 11.048, "positions_angstrom": {"B": [[2.71, 6.02, 3.86], [7.49, 8.23, 0.24], [4.51, 0.61, 0.28], [0.32, 10.69, 10.28], [0.14, 6.17, 0.75], [8.73, 2.27, 0.31], [3.55, 7.86, 10.65], [10.7, 7.29, 2.94], [3.11, 8.9, 8.35], [10.05, 0.94, 4.2]], "Ge": [[3.32, 1.78, 7.0], [8.2, 4.07, 4.36], [9.61, 2.27, 6.49], [4.78, 5.16, 10.95], [6.42, 6.33, 6.3], [5.34, 2.81, 1.71]], "O": [[3.87, 2.7, 2.63], [7.1, 8.11, 1.53], [7.59, 3.01, 0.09], [3.25, 8.64, 0.67], [4.88, 10.76, 10.36], [3.57, 0.22, 1.18], [4.3, 9.59, 8.16], [1.37, 10.33, 11.05], [1.13, 3.25, 9.77], [9.34, 7.82, 6.14], [10.75, 8.64, 3.07], [5.94, 4.7, 9.75], [5.18, 7.22, 5.54], [0.4, 6.64, 2.0], [10.76, 0.14, 3.36], [8.76, 1.31, 3.87], [7.18, 2.76, 8.56], [5.48, 4.54, 1.39], [8.37, 0.58, 9.4], [1.82, 3.16, 4.09], [9.87, 2.54, 10.65], [2.96, 8.08, 9.41], [3.25, 7.26, 3.76], [7.3, 10.53, 2.61], [1.13, 5.56, 0.04], [3.63, 1.12, 8.58], [2.57, 0.48, 6.14], [1.63, 3.32, 1.34], [5.09, 1.84, 0.27], [1.1, 9.65, 5.06], [7.73, 6.0, 5.06], [0.4, 0.75, 9.48], [8.54, 4.83, 9.51], [2.32, 3.22, 6.72], [7.19, 7.27, 7.53], [8.72, 1.26, 1.23], [8.64, 9.38, 8.2], [5.41, 8.79, 3.39], [9.58, 7.03, 8.69], [2.1, 5.58, 5.04], [7.64, 7.1, 10.53], [4.47, 6.86, 10.84], [7.92, 8.42, 4.02], [2.8, 5.18, 2.77], [3.34, 4.27, 10.56], [6.64, 3.42, 4.82], [8.65, 4.16, 2.79], [4.95, 2.24, 6.52], [1.93, 9.93, 2.57], [4.11, 4.14, 5.03], [9.21, 3.82, 5.8], [10.6, 1.36, 5.37], [2.13, 9.11, 7.4], [3.71, 9.37, 5.27], [6.53, 1.97, 2.63], [10.24, 9.92, 10.29], [10.4, 2.62, 7.99], [8.25, 1.22, 6.79], [9.91, 6.6, 3.81], [9.96, 6.38, 0.2], [5.84, 4.81, 6.87], [6.15, 0.3, 8.07], [7.73, 9.46, 10.74]], "Si": [[5.42, 3.62, 5.82], [7.82, 1.02, 2.56], [10.93, 2.28, 9.47], [8.75, 10.08, 9.66], [2.51, 4.02, 5.3], [8.78, 7.27, 4.73], [1.79, 4.1, 10.96], [4.76, 10.99, 8.78], [6.92, 9.0, 2.87], [7.46, 1.22, 8.2], [7.29, 3.84, 9.76], [2.39, 9.92, 5.99], [8.95, 6.3, 10.01], [4.39, 8.16, 4.47], [8.71, 7.88, 7.63], [2.52, 3.56, 2.67], [0.64, 9.87, 3.52], [2.52, 10.03, 1.08]]}}, "density": {"method": "The volume that VASP's r²SCAN+rVV10 gave after the learned potential's quench.", "known_error": "It was 4% from the measured density (root mean square) in 45 oxide glasses and dense films.", "g_per_cm3": 2.53}, "thermal_conductivity": {"method": "Calculated by the harmonic theory of Allen and Feldman, in r²SCAN+rVV10 without spin, by our plane-wave PAW DFT code. That relaxed the cell's atoms again at its volume, to 0.003 eV/Å, and found its force constants by perturbation theory, at 500 eV and Γ. They were interpolated to 4×4×4 wavevectors, with the long-ranged forces of the Born charges. A mode's diffusivity sums its couplings to the others by the heat flux, and we gave that sum's delta function a Gaussian's standard deviation of 1.6 meV, which is four spacings of the lower half of the modes. The modes have Bose–Einstein statistics, and the structure is frozen at every temperature. Anharmonicity, the long free paths of sound waves, any electrons' heat and a film's interfaces are left out.", "known_error": "It usually reads low, and it failed its check on films. For about 55 bulk oxide glasses at room temperature, it gave a median 0.8 of the measured value, and 0.65 to 1.1 for eight in ten. About a quarter of those were measured as diffusivities, which we multiplied by our own heat capacities. For 19 oxide and nitride films the median was 0.8 too, but that range was 0.5 to 1.6, and it predicted the changes between one laboratory's films no better than assuming none. In–Zn and In–Ga–Zn oxides read 0.45 to 0.75, and no oxide of Hf or Zr could be checked. Other temperatures are nearly unchecked, and the cold values can be much lower still, as Si₃N₄'s was at 100 K.", "at_300_k_w_per_m_k": 0.654, "along_x_y_and_z_at_300_k_w_per_m_k": [0.545, 0.738, 0.68], "by_temperature_w_per_m_k": {"100 K": 0.367, "150 K": 0.479, "200 K": 0.556, "250 K": 0.611, "300 K": 0.654, "400 K": 0.716, "500 K": 0.758, "600 K": 0.787}}, "dielectric_response": {"method": "Perturbation theory in r²SCAN+rVV10 by our DFT code, on a shifted 2×2×2 mesh, with the ions' part from the harmonic modes at Γ. One soft mode can dominate that part in a cell.", "known_error": "These weren't themselves checked against measurements. In 356 oxide cells both constants were a median 2% above those of a method in VASP, whose static constant erred by about 25% against measured oxides. That one was 1.6 to 1.8 times too high for five of nine films with much La or Zr, and only 0.4 to 0.6 of the four highest measured constants, those of Nb₂O₅, SrTa₂O₆, LaLuO₃ and a bismuth borate.", "electronic_dielectric_constant": 2.3, "static_dielectric_constant": 4.34, "mean_born_charges_e": {"B": 2.28, "Ge": 3.18, "O": -1.6, "Si": 3.29}}, "run_times": ["r²SCAN+rVV10 relaxation, perturbation theory with a field and Allen–Feldman sums in our DFT code (97 atoms): 411 s on 16 vCPUs (AMD EPYC)."]}